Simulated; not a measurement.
{"material": "amorphous SiO₂/largely crystalline HfO₂ with an oxide layer of Nb, at 10.9×10¹⁴ cations/cm²", "family": "thinner and thicker dipole layers between amorphous silica and largely crystalline hafnia", "design": {"dopant": "Nb", "codopant": null, "share": 50, "cations": 12}, "added_cations_1e14_per_cm2": {"Nb": 10.88}, "method": "Learned potentials made this structure. NEP89 quenched the two films, and PET-MAD relaxed them, and then, with every mass set to 25 u, melted the middle of the stack at 5000 K, held it at 3200 K for 4.5 ps, cooled it to 1400 K in 9 ps and then to 100 K, and relaxed it. r²SCAN at 500 eV (PAW, Γ point, dipole correction) then relaxed it for up to 12 steps, towards 0.12 eV/Å. Atoms tagged 0 stayed where the potentials put them, and those tagged 2 moved as one body. The undoped stacks' and crystalline oxides' values were calculated beforehand in the DFT code, with the same PAW files. A threshold shift is the vacuum step of a blank, which is the same stack with a layer of HfO₂, less this stack's. The blank's layer has as many cations as this one. What HSE06 adds to the blank is taken from a blank with eight. No cell was tested for whether bonds still join the silica to the hafnia.", "check_against_measurements": "At this dose the method failed its check. With La, Al and Y, mean shifts from the blank were 0.37 V off, where predicting no shift gives 0.29, though the three came out in the measured order. From the stack with no layer, which wasn't the check's zero, they were 0.20 V off. The measured values were interpolated or scaled from other doses, and the other elements and quantities are unchecked at this one. No measured shift was compared for Nb.", "limits": "There is no silicon channel, gate metal or fixed charge, and the layer was put at the interface by hand. The potentials have no explicit long-range electrostatics. PET-MAD's energies favour large dipoles more than r²SCAN's do, so it probably exaggerates differences between layers. The slab's free faces can set its gap. The melt's height is fixed by an assumed volume for each oxide, which the added thickness mostly repeats.", "note": "This is one small glass. Its step scatters from glass to glass by 0.6 to 1.2 V, depending on the layer, so only the mean of many is a prediction. A state's shares are as the DFT code divides it among the atoms, and another division would give other shares.", "zero_of_the_shifts": "The blank only adds HfO₂ to HfO₂, which should shift nothing, yet its vacuum step lies 0.41 ± 0.05 V from that of the stack with no layer, for an unknown cause. So the zero of these shifts is unsure by about that much, and those from the blank were mostly more negative than the measured ones.", "threshold_shift_of_all_cells_V": {"mean": -0.447, "standard_error": 0.063, "cells": 127, "mean_from_the_stack_with_no_layer": -0.03}, "r2SCAN": {"vacuum_step_hafnia_less_silica_eV": -0.695, "slab_gap_eV": 2.882, "highest_filled_state_shares": {"O": 0.94, "Si": 0.0, "Hf": 0.06, "Nb": 0.0}, "lowest_empty_state_shares": {"O": 0.31, "Si": 0.01, "Hf": 0.01, "Nb": 0.68}, "threshold_shift_V": -1.392, "largest_force_left_eV_per_angstrom": 0.11, "dopants": {"Nb": {"effective_coordination_number": 4.99, "oxygen_bond_angstrom": 1.937, "share_of_its_oxygens_on_Si": 0.21, "share_of_its_oxygens_on_Hf": 0.49}}, "Si_O_Si_bridges": 43, "oxygens_on_one_Si": 10, "O_O_bonds": 0}, "structure_from_the_learned_potentials": {"cell_angstrom": [10.5, 10.5, 31.0], "elements": "O O Si O Si O O O O O Si Si O O O O O O O Si O O Si O O O O O Si O O O O Si O Si O Si O O Si O O O Si O O O Si O Si Si Si Si Si O O O O O O O O O Si Si Si Si O Si O Si O O O Hf O O O O O O O Hf Hf O O O O O Hf Hf O O O O O O Hf Hf O O Hf O Hf O O Hf Hf O Hf Hf O O Hf O Hf O O Hf O O O O O O Hf O Hf O O Hf O O O Hf O Hf Hf O O Hf Hf O O O O Nb O O O O O O O O Nb O O O O O Nb O Nb Nb O Nb O Nb O O Nb Nb O O O O O O O O O Nb Nb Nb", "tags": "111011001000011111000100110010101011101010011011010000000011000001111111212212121112222111212211112111111221122112221222212122221122111211222112111111111111111111111111111111111111111111", "positions_angstrom": [[4.354, 1.7, 12.129], [10.356, 4.63, 9.402], [2.004, 0.576, 9.277], [2.556, 7.418, 8.488], [10.185, 1.609, 11.188], [9.219, 4.684, 16.895], [2.048, 0.667, 7.661], [3.734, 3.728, 5.728], [1.68, 9.525, 9.628], [0.396, 8.59, 7.444], [4.088, 7.032, 8.138], [5.14, 9.681, 6.609], [4.251, 5.845, 7.05], [2.706, 8.576, 16.257], [3.449, 1.126, 9.781], [2.504, 4.148, 13.982], [0.235, 7.293, 9.716], [0.888, 5.663, 11.698], [7.866, 5.01, 7.339], [4.957, 4.532, 6.412], [5.914, 10.472, 7.81], [8.1, 0.048, 9.256], [1.022, 4.642, 8.301], [4.654, 8.32, 7.348], [6.14, 1.657, 10.103], [6.225, 8.849, 9.864], [7.579, 8.41, 7.639], [7.849, 2.363, 8.078], [6.355, 4.636, 13.684], [9.134, 9.117, 5.567], [0.41, 2.694, 12.127], [1.551, 3.405, 7.39], [7.183, 4.308, 9.698], [1.189, 8.236, 8.792], [4.686, 10.101, 17.673], [10.39, 5.902, 10.463], [4.803, 8.004, 11.938], [7.139, 3.821, 8.158], [3.497, 5.616, 11.615], [9.204, 5.132, 5.196], [3.694, 5.053, 10.114], [6.347, 9.361, 5.533], [3.873, 10.435, 5.936], [2.332, 4.928, 9.255], [4.203, 6.644, 12.626], [7.524, 7.031, 5.452], [6.608, 6.531, 11.005], [0.75, 1.339, 9.986], [2.306, 0.413, 6.078], [4.357, 3.589, 10.245], [7.704, 5.474, 5.79], [7.001, 9.549, 8.634], [0.225, 5.644, 5.583], [2.143, 3.384, 5.848], [7.676, 8.526, 6.014], [5.615, 3.677, 7.629], [6.231, 4.824, 5.384], [2.024, 1.841, 5.344], [4.62, 6.236, 9.441], [8.786, 2.162, 10.566], [0.423, 7.21, 5.127], [0.58, 5.734, 7.177], [1.295, 9.807, 5.412], [1.266, 4.502, 5.019], [0.193, 8.676, 5.852], [6.273, 8.063, 11.265], [7.481, 5.198, 11.006], [7.678, 1.599, 9.532], [8.943, 5.83, 11.107], [7.831, 4.282, 16.166], [9.68, 0.377, 12.156], [4.592, 2.006, 10.55], [9.248, 6.864, 24.147], [7.342, 8.786, 12.268], [7.499, 9.617, 25.92], [5.751, 8.328, 25.54], [2.2, 2.14, 20.593], [2.253, 4.345, 23.957], [6.509, 4.746, 20.038], [4.003, 1.934, 25.979], [7.943, 2.743, 15.745], [4.453, 5.311, 18.78], [5.766, 10.232, 20.191], [9.255, 3.086, 25.545], [0.5, 0.501, 24.446], [5.757, 4.336, 23.96], [0.504, 1.935, 25.974], [4.188, 7.765, 18.462], [0.541, 0.246, 22.177], [7.624, 8.097, 21.953], [9.249, 8.329, 25.539], [7.579, 6.673, 20.431], [3.996, 9.619, 25.915], [7.5, 7.177, 25.967], [0.195, 2.926, 21.732], [4.094, 0.255, 22.327], [4.167, 1.942, 18.788], [2.362, 0.481, 17.189], [7.5, 5.746, 24.44], [7.703, 0.959, 16.554], [9.178, 8.1, 19.986], [0.427, 8.191, 21.933], [3.829, 6.698, 20.508], [8.249, 10.212, 14.877], [2.322, 9.217, 18.253], [3.998, 7.179, 25.966], [4.0, 4.374, 25.912], [2.097, 3.863, 21.894], [9.069, 4.161, 21.941], [0.496, 9.62, 25.911], [3.999, 5.748, 24.44], [5.874, 3.974, 21.884], [7.595, 2.953, 22.115], [7.505, 1.932, 25.981], [4.001, 0.501, 24.452], [0.502, 4.375, 25.908], [2.177, 9.312, 21.744], [5.754, 9.587, 23.962], [2.251, 6.867, 24.142], [5.755, 3.083, 25.547], [2.253, 1.615, 24.158], [0.879, 10.487, 19.32], [5.75, 6.861, 24.15], [6.804, 7.197, 18.377], [2.248, 9.591, 23.957], [9.253, 4.34, 23.957], [2.254, 3.086, 25.543], [5.754, 1.612, 24.165], [9.611, 9.642, 18.496], [3.933, 2.935, 22.11], [9.251, 1.615, 24.161], [7.502, 0.498, 24.454], [0.537, 8.53, 17.792], [5.623, 2.486, 20.461], [2.113, 7.874, 20.075], [2.25, 8.331, 25.536], [10.086, 4.574, 14.125], [5.859, 9.192, 21.953], [0.5, 5.75, 24.435], [7.505, 4.373, 25.915], [9.245, 9.59, 23.96], [9.169, 9.494, 21.826], [0.465, 6.604, 20.601], [0.501, 7.179, 25.962], [7.446, 9.725, 17.927], [2.226, 5.34, 20.604], [4.57, 3.276, 16.924], [3.947, 1.325, 16.961], [3.125, 10.234, 20.094], [7.143, 4.308, 12.303], [9.226, 5.461, 20.376], [6.72, 1.027, 13.08], [5.654, 1.012, 15.751], [6.9, 2.173, 18.101], [1.479, 5.26, 16.159], [9.157, 0.406, 20.265], [5.85, 9.062, 18.705], [5.722, 7.683, 20.462], [4.146, 5.64, 16.02], [7.361, 5.12, 14.858], [9.479, 0.642, 17.244], [3.381, 2.031, 15.109], [4.003, 1.396, 20.747], [7.455, 0.038, 22.394], [3.968, 8.421, 15.035], [0.473, 4.4, 17.559], [4.331, 5.515, 22.123], [4.86, 1.492, 13.982], [0.45, 5.434, 22.339], [8.063, 10.349, 13.095], [0.676, 5.762, 18.673], [5.391, 5.906, 13.425], [0.245, 1.554, 20.243], [5.293, 6.324, 17.416], [3.846, 8.184, 22.005], [2.007, 3.158, 17.202], [3.197, 7.236, 13.742], [5.488, 3.33, 14.078], [7.424, 5.546, 22.292], [6.638, 4.744, 17.276], [5.442, 7.855, 16.069], [10.47, 2.857, 18.977], [4.245, 10.056, 14.145], [2.994, 4.126, 15.845], [5.701, 3.392, 18.663], [0.867, 4.298, 13.036]]}, "structure_after_r2SCAN": {"cell_angstrom": [10.5, 10.5, 31.0], "elements": "O O Si O Si O O O O O Si Si O O O O O O O Si O O Si O O O O O Si O O O O Si O Si O Si O O Si O O O Si O O O Si O Si Si Si Si Si O O O O O O O O O Si Si Si Si O Si O Si O O O Hf O O O O O O O Hf Hf O O O O O Hf Hf O O O O O O Hf Hf O O Hf O Hf O O Hf Hf O Hf Hf O O Hf O Hf O O Hf O O O O O O Hf O Hf O O Hf O O O Hf O Hf Hf O O Hf Hf O O O O Nb O O O O O O O O Nb O O O O O Nb O Nb Nb O Nb O Nb O O Nb Nb O O O O O O O O O Nb Nb Nb", "tags": "111011001000011111000100110010101011101010011011010000000011000001111111212212121112222111212211112111111221122112221222212122221122111211222112111111111111111111111111111111111111111111", "positions_angstrom": [[4.398, 1.705, 12.156], [10.36, 4.626, 9.403], [2.004, 0.58, 9.283], [2.556, 7.418, 8.488], [10.189, 1.624, 11.187], [9.305, 4.776, 16.908], [2.048, 0.667, 7.661], [3.734, 3.728, 5.728], [1.684, 9.526, 9.624], [0.396, 8.59, 7.444], [4.088, 7.032, 8.138], [5.14, 9.681, 6.609], [4.251, 5.845, 7.05], [2.843, 8.625, 16.335], [3.441, 1.134, 9.807], [2.536, 4.152, 14.03], [0.246, 7.288, 9.718], [0.884, 5.651, 11.715], [7.866, 5.01, 7.339], [4.957, 4.532, 6.412], [5.914, 10.472, 7.81], [8.1, 0.055, 9.246], [1.022, 4.642, 8.301], [4.654, 8.32, 7.348], [6.134, 1.665, 10.094], [6.233, 8.852, 9.867], [7.579, 8.41, 7.639], [7.849, 2.363, 8.078], [6.4, 4.668, 13.692], [9.134, 9.117, 5.567], [0.43, 2.71, 12.116], [1.551, 3.405, 7.39], [7.182, 4.319, 9.696], [1.189, 8.236, 8.792], [4.844, 10.17, 17.718], [10.403, 5.895, 10.47], [4.8, 8.01, 11.933], [7.139, 3.821, 8.158], [3.492, 5.633, 11.633], [9.204, 5.132, 5.196], [3.69, 5.062, 10.131], [6.347, 9.361, 5.533], [3.873, 10.435, 5.936], [2.332, 4.926, 9.261], [4.205, 6.661, 12.649], [7.524, 7.031, 5.452], [6.61, 6.543, 10.994], [0.74, 1.338, 9.972], [2.306, 0.413, 6.078], [4.351, 3.595, 10.27], [7.704, 5.474, 5.79], [7.001, 9.549, 8.634], [0.225, 5.644, 5.583], [2.143, 3.384, 5.848], [7.676, 8.526, 6.014], [5.615, 3.677, 7.629], [6.231, 4.824, 5.384], [2.024, 1.841, 5.344], [4.615, 6.235, 9.441], [8.788, 2.177, 10.56], [0.423, 7.21, 5.127], [0.58, 5.734, 7.177], [1.295, 9.807, 5.412], [1.266, 4.502, 5.019], [0.193, 8.676, 5.852], [6.277, 8.073, 11.277], [7.488, 5.215, 10.998], [7.677, 1.602, 9.537], [8.946, 5.854, 11.087], [7.921, 4.348, 16.175], [9.691, 0.387, 12.147], [4.595, 2.012, 10.573], [9.408, 6.938, 24.217], [7.34, 8.784, 12.292], [7.658, 9.69, 25.991], [5.911, 8.402, 25.611], [2.344, 2.249, 20.641], [2.413, 4.418, 24.027], [6.661, 4.811, 20.09], [4.162, 2.008, 26.05], [8.044, 2.804, 15.778], [4.604, 5.372, 18.845], [5.902, 10.297, 20.254], [9.415, 3.159, 25.615], [0.66, 0.574, 24.516], [5.916, 4.41, 24.03], [0.664, 2.008, 26.044], [4.324, 7.842, 18.532], [0.713, 0.324, 22.23], [7.776, 8.17, 22.014], [9.409, 8.402, 25.609], [7.72, 6.749, 20.487], [4.156, 9.692, 25.985], [7.66, 7.25, 26.038], [0.343, 3.003, 21.803], [4.267, 0.341, 22.393], [4.296, 2.014, 18.852], [2.513, 0.544, 17.221], [7.66, 5.819, 24.511], [7.834, 1.012, 16.577], [9.313, 8.193, 20.037], [0.569, 8.261, 21.998], [3.976, 6.787, 20.58], [8.329, 10.255, 14.902], [2.454, 9.294, 18.326], [4.157, 7.252, 26.037], [4.16, 4.447, 25.983], [2.25, 3.952, 21.956], [9.224, 4.242, 22.017], [0.656, 9.693, 25.982], [4.159, 5.821, 24.511], [6.03, 4.043, 21.952], [7.754, 3.033, 22.186], [7.664, 2.006, 26.052], [4.161, 0.574, 24.523], [0.662, 4.449, 25.978], [2.317, 9.384, 21.828], [5.914, 9.66, 24.032], [2.411, 6.94, 24.213], [5.915, 3.156, 25.618], [2.413, 1.688, 24.229], [1.019, 10.61, 19.322], [5.91, 6.934, 24.221], [6.921, 7.276, 18.432], [2.408, 9.664, 24.027], [9.413, 4.413, 24.028], [2.413, 3.16, 25.613], [5.913, 1.685, 24.236], [9.75, 9.741, 18.555], [4.076, 3.004, 22.181], [9.411, 1.689, 24.231], [7.662, 0.571, 24.524], [0.675, 8.615, 17.861], [5.775, 2.55, 20.528], [2.258, 7.957, 20.145], [2.409, 8.404, 25.606], [10.143, 4.551, 14.164], [6.008, 9.27, 22.024], [0.659, 5.823, 24.505], [7.665, 4.446, 25.986], [9.404, 9.664, 24.03], [9.309, 9.567, 21.893], [0.615, 6.676, 20.661], [0.661, 7.253, 26.033], [7.576, 9.81, 17.981], [2.376, 5.417, 20.652], [4.665, 3.343, 16.976], [4.097, 1.379, 17.01], [3.25, 10.315, 20.178], [7.178, 4.333, 12.307], [9.375, 5.553, 20.456], [6.785, 1.03, 13.085], [5.776, 1.073, 15.768], [7.015, 2.24, 18.135], [1.563, 5.328, 16.19], [9.313, 0.491, 20.337], [5.989, 9.132, 18.773], [5.867, 7.761, 20.535], [4.197, 5.73, 16.102], [7.414, 5.159, 14.858], [9.609, 0.719, 17.265], [3.484, 2.066, 15.169], [4.133, 1.483, 20.814], [7.609, 0.109, 22.454], [4.06, 8.424, 15.085], [0.556, 4.489, 17.595], [4.474, 5.587, 22.183], [4.931, 1.514, 14.017], [0.615, 5.507, 22.401], [8.108, 10.334, 13.117], [0.782, 5.839, 18.718], [5.408, 5.92, 13.431], [0.389, 1.648, 20.301], [5.41, 6.39, 17.466], [3.992, 8.261, 22.077], [2.091, 3.241, 17.249], [3.23, 7.255, 13.789], [5.554, 3.356, 14.101], [7.573, 5.618, 22.351], [6.739, 4.807, 17.292], [5.558, 7.901, 16.118], [10.59, 2.958, 19.044], [4.352, 10.066, 14.216], [3.077, 4.18, 15.898], [5.829, 3.457, 18.727], [0.916, 4.29, 13.063]]}, "run_times": ["melt and quench of 2 cells with the learned potential PET-MAD, 64 runs (186 atoms): 3,165 to 6,610 s each on 4 vCPUs (AMD EPYC, Intel Xeon).", "r²SCAN relaxation, 128 runs (186 atoms): 113 to 1,153 s each on 16 vCPUs (AMD EPYC, Intel Xeon).", "HSE06 single point, 4 runs (186 atoms): 591 to 1,228 s each on 16 vCPUs (AMD EPYC, Intel Xeon)."]}